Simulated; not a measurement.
{"formula": "CaSO4", "space_group": "Pnma", "property": "elastic stiffness", "method": {"name": "r²SCAN, from the stresses under small strains with the atoms relaxed, at 0 K", "program": "dft", "known_error": "In our tests of r²SCAN on semiconductors and insulators without moments, the bulk modulus was typically 6% from the measured one (167 crystals), and the shear modulus 4%, mostly too high (57)."}, "notes": ["The remaining notes are on the crystal's structure and ground state.", "The gap in r²SCAN is typically 20 to 30% too narrow, by our tests."], "caution": "Some of these results are doubtful; see the notes after them.", "structure": {"cell": {"a": 7.811, "b": 5.3, "c": 6.826}, "sites": [["Ca", "4c", 0.1924, 0.25, 0.1786], ["S", "4c", 0.0529, 0.25, 0.6772], ["O", "4c", 0.1991, 0.25, 0.54], ["O", "4c", 0.3884, 0.25, 0.9251], ["O", "8d", 0.0637, 0.0208, 0.8029]], "relaxed_in": "r²SCAN", "starting_structure": "a calculated one from the Materials Project"}, "values": {"bulk_modulus_GPa": null, "shear_modulus_GPa": null, "young_modulus_GPa": null, "poisson_ratio": null, "elastically_stable": null, "elastic_constants_GPa": null, "density_g_per_cm3": 3.2}, "measured": ["Measured on CaSO4 (anhydrite, Cmcm): density 3 g/cm³ (from specific gravity).", "Measured on CaSO4 (anhydrite, Cmcm): density 3 g/cm³.", "Measured on CaSO4 (anhydrite, Cmcm): density 2.98 g/cm³ (from specific gravity)."], "ground_state": {"method": "r²SCAN", "program": "dft", "energy_above_hull_meV_per_atom": 44, "magnetic_order": "none"}, "notes_on_the_results": {"notes": ["A strain of about 1% moves atoms by up to 0.30 Å, and that cell ends about 11 meV per atom below the relaxed crystal. So the crystal is unstable, or only a small barrier keeps it from a lower structure, and there are no reliable elastic constants. Atoms of the site O3, counting that element's sites in the structure's order, move furthest, one of them roughly along [210], under the strain ε₁ = −1%, ε₄ = −1.5% (x along a and y in the plane of a and b).", "A linear fit to the stresses all the same gives, in GPa, C₁₁ = 121, C₁₂ = 51.0, C₁₃ = 65.3, C₂₂ = 116, C₂₃ = 34.9, C₃₃ = 100, C₄₄ = −45.0, C₅₅ = 35.9, C₆₆ = −3.2 (atoms relaxed under strains of about 1%, x along a and y in the plane of a and b). By those the crystal would be mechanically unstable, but such a fit can't show that it is. These numbers may be far off, and don't count as results.", "That fit includes the lower structure's stress, so its numbers aren't this crystal's.", "The remaining notes are on the crystal's structure and ground state.", "The crystal lies 44 meV per atom above another structure of this formula, a measured one (COD 9017811) in space group Cmcm."]}, "run_times": {"this_property": ["r²SCAN relaxation in a fixed cell for the elastic constants, 6 runs (24 atoms, 72 k-points): from 13 s (5 steps) to 41 s (8 steps) on 16 vCPUs, summing to 2.4 min."]}}